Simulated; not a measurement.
{"formula": "Ge3MoF9", "space_group": "Cc", "property": "electric field gradients and quadrupole couplings", "method": {"name": "r²SCAN+U (U = 2.7 eV on Mo)", "program": "dft", "known_error": "In our tests on 74 crystals, none a known magnet or with a U, 83 quadrupole couplings lay typically 10% from the measured ones, but small ones can be far off, and in four salts with nearly degenerate d orbitals Fe's Mössbauer splittings were mostly 1.6 to 3 times too large."}, "notes": ["The gradients are for atoms at rest. Vzz is the tensor's principal value of largest size. A coupling is the size of eQVzz/h, for the isotope's tabulated quadrupole moment Q (Stone, IAEA, INDC(NDS)-0833, 2021). A site's number counts its element's sites in the structure's order.", "The gradients are those of the magnetic state, whose order, uneven filling of the orbitals or slight distortion can give a site a gradient or an asymmetry that the structure's symmetry forbids. Where it makes a site's atoms differ, the largest is given. An NQR line leaves out the hyperfine field of that order, which would split it.", "The remaining notes are on the crystal's structure and ground state.", "The gap in r²SCAN+U may be too narrow, but a U on Mo or W can also open a gap in a crystal that is really a metal.", "r²SCAN+U can choose the wrong magnetic order, or give one to a crystal that really has none."], "caution": "The crystal's structure or ground state is in some doubt; see the notes after the results.", "structure": {"cell": {"a": 13.357, "b": 7.62, "c": 10.141, "beta": 119.85}, "sites": [["Ge", "4a", 0, 0.0436, 0], ["Ge", "4a", 0.0662, 0.371, 0.7869], ["Ge", "4a", 0.2811, -0.0006, 0.9059], ["Mo", "4a", 0.2753, 0.3764, 0.6292], ["F", "4a", 0.0308, 0.2708, 0.9784], ["F", "4a", 0.1274, 0.1368, 0.8225], ["F", "4a", 0.2183, 0.1035, 0.2251], ["F", "4a", 0.1307, 0.398, 0.6517], ["F", "4a", 0.1933, 0.1927, 0.4617], ["F", "4a", 0.2122, 0.4352, -0.0487], ["F", "4a", 0.3614, 0.4325, 0.2977], ["F", "4a", 0.338, 0.2012, 0.8001], ["F", "4a", 0.4185, 0.3595, 0.5988]], "relaxed_in": "r²SCAN+U (U = 2.7 eV on Mo)", "starting_structure": "a calculated one from the Alexandria database"}, "values": {"sites": {"Ge1": {"Vzz_1e21_V_per_m2": -19.4, "asymmetry": 0.16, "Vzz_axis": "at 27° to its shortest bond (to F)", "isotope": "73Ge", "quadrupole_coupling_size_MHz": 92.0, "highest_NQR_line_MHz": 15.3}, "Ge2": {"Vzz_1e21_V_per_m2": -15.2, "asymmetry": 0.05, "Vzz_axis": "at 43° to its shortest bond (to F)", "isotope": "73Ge", "quadrupole_coupling_size_MHz": 71.9, "highest_NQR_line_MHz": 12.0}, "Ge3": {"Vzz_1e21_V_per_m2": -24.2, "asymmetry": 0.14, "Vzz_axis": "at 14° to its shortest bond (to F)", "isotope": "73Ge", "quadrupole_coupling_size_MHz": 114, "highest_NQR_line_MHz": 19.1}, "Mo": {"Vzz_1e21_V_per_m2": 2.33, "asymmetry": 0.78, "isotope": "95Mo", "quadrupole_coupling_size_MHz": 1.24, "highest_NQR_line_MHz": 0.341}, "F1": {"Vzz_1e21_V_per_m2": 11.1, "asymmetry": 0.34}, "F2": {"Vzz_1e21_V_per_m2": 13.3, "asymmetry": 0.28}, "F3": {"Vzz_1e21_V_per_m2": 11.2, "asymmetry": 0.28}, "F4": {"Vzz_1e21_V_per_m2": 12.2, "asymmetry": 0.16}, "F5": {"Vzz_1e21_V_per_m2": 9.3, "asymmetry": 0.53}, "F6": {"Vzz_1e21_V_per_m2": 12.0, "asymmetry": 0.38}, "F7": {"Vzz_1e21_V_per_m2": 10.4, "asymmetry": 0.25}, "F8": {"Vzz_1e21_V_per_m2": 10.3, "asymmetry": 0.25}, "F9": {"Vzz_1e21_V_per_m2": 12.4, "asymmetry": 0.17}}}, "ground_state": {"method": "r²SCAN+U", "program": "dft", "energy_above_hull_meV_per_atom": 47, "magnetic_order": "ferromagnetic", "kind_of_order_is_decided_in_this_method": false}, "notes_on_the_results": {"notes": ["By Löwdin's projections, Ge1's p orbital along the axis of Vzz holds 0.57 electrons, and the two across it 0.32 each on average; Ge2's p orbital along the axis of Vzz holds 0.57 electrons, and the two across it 0.31 each on average; Ge3's p orbital along the axis of Vzz holds 0.56 electrons, and the two across it 0.33 each on average. These counts move charge from anions to cations, so they compare only between sites with like neighbours, and to about 0.03 electron. In our tests such counts followed large changes of a gradient, but not always those of about 10%.", "The remaining notes are on the crystal's structure and ground state.", "The crystal's relaxation moved far from the starting structure.", "The magnetic order is undecided, since the lowest states are too close to rank with confidence.", "The gap depends on the order: in r²SCAN+U and on the same k-points, another state, with opposed spins and no net moment, has a gap that is 0.13 eV wider."]}, "run_times": {"this_property": ["r²SCAN+U single point with electric field gradients (26 atoms, 100 k-points, spin-polarised): 92 s on 16 vCPUs (AMD EPYC).", "r²SCAN+U single point (26 atoms, 100 k-points, spin-polarised): 93 s on 16 vCPUs (AMD EPYC).", "Together these used 49 vCPU-minutes."]}}